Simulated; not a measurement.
{"formula": "MgCd3S4", "space_group": "P-43m", "property": "point defect", "of": {"defect": "Mg vacancy"}, "method": {"name": "HSE06 supercell at one k-point, with the atoms held where r²SCAN+rVV10 left them after a search in PBEsol, and corrected for its size", "program": "VASP 6.6.1, with our DFT code for the band gap and the permittivities, and pydefect 0.10.1 for the correction", "known_error": "This sort of defect wasn't checked systematically, but donors' levels deeper than 0.1 eV were 0.3 eV from measured ones on average, and anion vacancies' 0.5 eV; it binds localised holes less deeply than our study in r²SCAN, by up to 2 eV in the widest gaps."}, "notes": ["Charges from +4 to −2 were calculated, in a supercell of 48 atoms whose images lie 10.0 Å apart. There, at one mean-value k-point, away from Γ, VASP relaxed 40 defect structures with PBEsol, and then, with r²SCAN+rVV10, the best at each charge that the defect held. A relaxation stops, often at its first step in the second functional, once it is predicted to gain under 4 meV more in the first or 8 meV in the second, and that gain is counted. One that runs out of steps may have up to 50 meV left. The size correction (after Kumagai and Oba) uses a static permittivity of 8.1.", "Only the nearest neighbours are listed, so longer bonds may be left out.", "The remaining notes are on the crystal's structure and ground state.", "The gap in r²SCAN+rVV10 is typically 20 to 30% too narrow, by our tests."], "caution": "Some of these results are doubtful; see the notes after them.", "structure": {"cell": {"a": 5.798}, "sites": [["Mg", "1a", 0, 0, 0], ["Cd", "3c", 0, 0.5, 0.5], ["S", "4e", 0.2435, 0.2435, 0.2435]], "relaxed_in": "r²SCAN+rVV10", "starting_structure": "a calculated one from the Alexandria database"}, "values": {"host_band_gap_eV": 2.7, "stable_charges": [4, 2, 0, -2], "further_charges_may_be_stable": true, "transition_levels": [{"charges": "+4/+2", "above_valence_band_eV": 0.23, "below_conduction_band_eV": 2.47}, {"charges": "+2/0", "above_valence_band_eV": 1.01, "below_conduction_band_eV": 1.69}, {"charges": "0/-2", "above_valence_band_eV": 1.31, "below_conduction_band_eV": 1.39}]}, "ground_state": {"method": "r²SCAN+rVV10", "program": "our DFT code", "energy_above_hull_meV_per_atom": 17, "magnetic_order": "none"}, "notes_on_the_results": {"notes": ["VASP then ran HSE06 on seven of the defect's structures and on the perfect cell, with the atoms held. Those are the states that were stable in r²SCAN or might become so, and the hybrid hasn't tested any other charge. The valence-band top is the perfect cell's highest level, moved by r²SCAN's step from its k-point to the true top, and the gap of 2.7 eV is HSE06's by our DFT code.", "As the Fermi level rises through the gap, the defect's charge goes from +4 to +2, then 0, then −2. (+4/+2) lies 0.23 eV above the valence-band top and 2.47 eV below the conduction-band bottom. It takes more than one electron at once (negative U), and there the charge +3 lies 0.20 eV higher. (+2/0) lies 1.01 eV above the valence-band top and 1.69 eV below the conduction-band bottom. It takes more than one electron at once, and there the charge +1 lies at most 1.01 eV higher (which is what a free hole adds to the charge of 0), so the size of any negative U isn't known. (0/−2) lies 1.31 eV above the valence-band top and 1.39 eV below the conduction-band bottom. It takes more than one electron at once (negative U), and there the charge −1 lies 0.16 eV higher.", "Counting from the valence-band top, the study from r²SCAN+rVV10's energies, in the same gap, has (+4/+2) at 0.06 eV; (+2/−1) unsettled at 0.84 eV; (−1/−2) at 1.49 eV. That study's energy at a charge of −1 isn't plain r²SCAN's, whose self-interaction tends to spread a carrier. The trapped hole's energy is taken from its orbital, as calculated in the same structure without that carrier.", "At a charge of −2, its 4 nearest S (at first 2.45 Å away) move about 0.1 Å inwards. At a charge of 0, one S atom nearby moves 1.0 Å towards the site, and then has 1 S at 2.10 Å, while one other S atom moves 0.9 Å towards the site. At a charge of +2, one S atom nearby moves 2.3 Å, into the empty site, and then has 2 S at 2.09 Å. At a charge of +4, one S atom nearby moves 2.1 Å, into the empty site, and then has 2 S at 1.98 to 2.12 Å, while one other S atom moves 2.1 Å towards the site, and 4 atoms have between them formed 3 S–S bonds of 1.98 to 2.12 Å.", "With self-interaction taken out, the study in r²SCAN traps a hole 1.49 eV from the valence-band top, at a charge of −1. Methods can differ by half an eV or more on such a carrier, even on one structure.", "At a charge of 0 or above, the vacancy's holes can bond the anions around it in many ways. So further starting structures brought those anions together, or moved one towards the empty site. The most promising new structures, if any, were also relaxed in r²SCAN+rVV10, and count where it finds them clearly lower. A still lower one isn't ruled out. That near the valence-band top, and at so high a charge, (+4/+2) may not lie in the gap at all, given the error of the correction for the cell's size.", "HSE06 often makes so wide a gap too narrow, by a few tenths of an eV or, in the widest, by over 2 eV, so levels may lie further from one edge or both than is given, and one just inside the true gap may be missed."]}, "run_times": {"this_property": ["Our DFT code, r²SCAN single point, 2 runs (8 atoms): 6 s (54 k-points) and 8 s (256 k-points) on 4 vCPUs (AMD EPYC).", "Our DFT code, r²SCAN single point with band energies, 3 runs (8 atoms): from 7 s (54 k-points, bands at 2 k-points) to 9 s (54 k-points, bands at 19 k-points) on 4 vCPUs (AMD EPYC), summing to 24 s.", "Our DFT code, HSE06 single point (8 atoms, 54 k-points): 14 s on 16 vCPUs (AMD EPYC).", "Our DFT code, r²SCAN DFPT Γ-point phonons, permittivity and Born charges with their ground state (8 atoms, 5×5×5 k-mesh, further k-points of its own for the field's response): 25 s on 16 vCPUs (AMD EPYC).", "pydefect, finite-size charge corrections, 55 runs: 2 to 4 s each on 4 vCPUs, summing to 2.1 min.", "Its runs, timed or not, include those on the perfect crystal, and the semilocal search for the defect's structures."]}}